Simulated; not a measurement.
{"formula": "LaPd2Zn", "space_group": "Pnma", "property": "optical response and colour of a metal", "method": {"name": "r²SCAN", "program": "dft", "known_error": "In our tests on 21 metals, its reflectance near 633 nm missed the measured one by 4 percentage points in the median, but by 19 to 28 in copper, TiN and AuAl₂, and in an earlier test by 38 in VN."}, "notes": ["The spectrum is that of independent particles, without local fields or spin–orbit coupling. The free electrons' damping isn't calculated, but taken as 0.1 eV. The transitions between bands are smeared by 0.1 eV, and their lifetimes, which would smooth peaks and dips, are left out.", "A reflectance is a flat surface's at normal incidence, and the colour is that of its mirror reflection in daylight. They and ε are means over polarisations. The film is free-standing and has that mean ε, and the sunlight is AM1.5G. The sphere is far smaller than the wavelength, and a value for a range is a mean over photon energy.", "r²SCAN misplaces the f levels of La, so the transitions from or to them are unreliable.", "The lowest plasmon is taken as the first energy at which ε₁ rises through zero with an ε₂ under 2, or under 5 if that zero is sharp. The strongest peak of energy loss can lie far higher. Over 8 eV ε₁ often grazes zero, so the plasmon can be many eV wide, and another zero could have counted. Its energy hasn't been tested against measurement."], "caution": "The crystal's structure or ground state is in some doubt; see the notes after the results.", "structure": {"cell": {"a": 7.51, "b": 7.118, "c": 5.834}, "sites": [["La", "4c", 0.031, 0.25, 0.1446], ["Pd", "8d", 0.1772, 0.0521, 0.5874], ["Zn", "4c", 0.3812, 0.25, 0.8495]], "relaxed_in": "r²SCAN", "starting_structure": "a calculated one from the Alexandria database"}, "values": {"unscreened_plasma_energy_of_free_electrons_eV": 3.39, "least_unscreened_plasma_energy_over_polarisations_eV": 3.07, "polarisation_of_plasmon_and_onset": "along b", "lowest_plasmon_eV": 10.69, "interband_onset_eV": null, "reflectance_percent": {"450 nm": 49, "550 nm": 49, "633 nm": 51, "650 nm": 52}, "permittivity_at_633_nm": {"ε1": 0.1, "ε2": 17}, "interband_ε2": {"0.5 eV": 61, "0.75 eV": 34, "1 eV": 31, "1.25 eV": 24, "1.5 eV": 21, "2 eV": 17, "3 eV": 14, "5 eV": 6.3}, "colour_CIELAB": {"L*": 76, "a*": 2, "b*": 1, "C*": 3}, "sunlight_absorbed_by_an_opaque_piece_percent": 44, "daylight_through_a_10_nm_film_percent": 29, "width_of_hyperbolic_range_eV": 0.0, "absorption_of_a_small_sphere_in_water_um2_per_um3": {"400 to 700 nm": 16, "700 to 1350 nm": 6.4}, "mean_interband_ε2_from_800_to_2500_nm": 31}, "ground_state": {"method": "r²SCAN", "program": "dft", "energy_above_hull_meV_per_atom": 15, "magnetic_order": "none"}, "notes_on_the_results": {"notes": ["The free electrons' plasma energy is 3.39 eV (3.1 along a, 3.8 along b and 3.3 along c). The plasmon is given for light polarised along b, where the crystal conducts best. That polarisation's ε₁ first rises through zero at 1.71 eV, but with an ε₂ of 17 that is too damped to count as a plasmon. The lowest zero that is sharp, or has little loss, is the plasmon at 10.69 eV.", "For light polarised along b, the ε₂ of the transitions between bands is already over 1 at 0.3 eV, the lowest energy that is looked at, so no onset is given. A clear window, in which it stays under 1 just above the plasmon, is looked for only where the plasmon lies under 5 eV.", "At 633 nm, by axis, ε is −3.6 + 16i along a, 2.0 + 16i along b and 1.9 + 19i along c. Depending on the polarisation, it reflects 55% along a, 47% along b and 51% along c, a contrast of 8 points.", "The absorption of a small sphere of it in water has no strong, clear peak between 0.5 and 5 eV, but rises to 81 μm² per μm³ by 5 eV. The sphere's plasmon needs ε₁ near −3.5 and a small ε₂.", "From 1.49 eV to 3.17 eV, ε₁ is negative for one polarisation and positive for another. But to count as hyperbolic it has to be larger in size than ε₂ in both, and no such range is 0.05 eV wide. Within that stretch it comes nearest at 2.22 eV, where ε is −0.43 + 15i along a, 2.3 + 15i along b and −2.4 + 15i along c.", "The remaining notes are on the crystal's structure and ground state.", "Another structure of this formula, one from Alexandria in space group R-3m, lies 6 meV per atom below the crystal."]}, "run_times": {"this_property": ["r²SCAN single point with independent-particle optics (16 atoms, 200 k-points, 100-point k-mesh for the optics, 298 bands, k·p interpolation between the k-points): 7.1 min on 4 vCPUs (Intel Xeon)."]}}